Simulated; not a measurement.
{"formula": "PbPtH2F8", "space_group": "C2/m", "property": "relaxed structure and formation energy", "method": {"name": "r²SCAN+rVV10", "program": "dft", "known_error": "On molecular and organic crystals with hydrogen in our tests, none with a Hubbard U, it put 14 formation energies 0.1 eV per atom below their measured enthalpies, and made volumes 5% too small, on average. Its competing phases and elements may have used any of our builds. Put on one zero, their energies agreed within 0.13 meV per atom in nine of ten, but about one magnetic run in fifty ended in another state."}, "notes": ["A learned potential took the relaxation's first steps, and DFT finished it. No distortion of lower symmetry was looked for, except any that an order of spins or orbitals brings, so the crystal may be unstable against one.", "The values with spin–orbit coupling rest on a further run, with no atom moved. All the others leave it out. In our tests on four compounds of Pb, formation energies lay 0.12 eV per atom below measured enthalpies on average without the coupling, and 0.03 below with it.", "The hull is built from a list of measured and predicted phases of these elements, in the same method. Most of those were relaxed by a learned potential and then loosely by DFT, which in a few left the potential's cell as it was.", "In our tests the cohesive energies of 22 transition metals missed by 0.4 eV per atom on average, and a compound carries its elements' errors in proportion.", "Without spin–orbit coupling, which lowers free atoms of Tl, Pb, Bi and Po, the cohesive energy is too high.", "A label such as F1 counts that element's sites, in the structure's order.", "Through its 6 F, Pb shares edges with 2 Pt. Through its 6 F, Pt shares edges with 2 Pb.", "The formation energy is relative to fcc Pb, fcc Pt, H₂ molecules and F₂ molecules.", "Our list of phases has no other structure of this formula, so none was compared.", "In our tests on compounds of Rh, Ir, Pd, Pt or Au with oxygen or a halogen, the gap in r²SCAN+rVV10 was typically 30 to 50% narrower than HSE06's, which may itself be too wide.", "With spin–orbit coupling a gap in r²SCAN+rVV10 is usually too narrow, so it needn't be nearer the real one than the gap without."], "values": {"formation_energy_eV_per_atom": -1.834, "energy_above_hull_meV_per_atom": 77, "cohesive_energy_eV_per_atom": 3.58, "band_gap_eV": 2.59, "gap_is_direct": false, "least_direct_gap_eV": 2.95, "density_g_per_cm3": 6.07, "volume_Å3_per_atom": 12.67, "magnetic_order": "none", "formation_energy_with_spin_orbit_eV_per_atom": -1.814, "band_gap_with_spin_orbit_eV": 2.47, "least_direct_gap_with_spin_orbit_eV": 2.79, "dimensions_of_bonding": 1, "is_polar": false, "nearest_neighbours_Å": {"H–F": 1.0, "Pt–F": 1.94, "Pb–F": 2.47}, "neighbours": {"Pb": "6 F (4 at 2.47 and 2 at 2.76 Å) [4 more F at 3.07 Å]", "Pt": "6 F at 1.94 Å [PtF₆ octahedron, angles 83 to 97°]", "H": "1 F at 1.00 Å, facing 1 F at 1.40 Å (F–H···F 172°)", "F1": "1 H at 1.40 Å (bonded to another atom) and 1 Pt at 1.94 Å", "F2": "1 H at 1.00 Å and 1 Pb at 2.76 Å", "F3": "1 Pt at 1.94 Å and 1 Pb at 2.47 Å (Pt–F–Pb 107°)"}, "shortest_distances_of_other_pairs_Å": {"Pb–Pt": 3.56}, "lowest_mixture_of_other_formulas": [{"formula": "PbPtF6", "space_group": "R-3", "share_of_atoms": 0.667, "formation_energy_eV_per_atom": -2.029, "structure_is_from": "our own calculations"}, {"formula": "HF", "space_group": "Cmc2_1", "share_of_atoms": 0.333, "formation_energy_eV_per_atom": -1.678, "structure_is_from": "our own calculations"}], "energy_above_that_mixture_meV_per_atom": 77}, "structure": {"cell": {"a": 8.287, "b": 5.271, "c": 7.111, "beta": 101.71}, "sites": [["Pb", "2a", 0, 0, 0], ["Pt", "2c", 0, 0, 0.5], ["H", "4i", 0.2899, 0, 0.7688], ["F", "4i", 0.2389, 0, 0.5684], ["F", "4i", 0.3098, 0, 0.9128], ["F", "8j", -0.0098, 0.2443, 0.2935]], "relaxed_in": "r²SCAN+rVV10", "before_relaxation": {"source": "a calculated one from the Alexandria database", "space_group": "C2/m", "cell": {"a": 8.713, "b": 5.635, "c": 7.199, "beta": 98.63}, "sites": [["Pb", "2a", 0, 0, 0], ["Pt", "2c", 0, 0, 0.5], ["H", "4i", 0.2681, 0, 0.7674], ["F", "4i", 0.2274, 0, 0.5761], ["F", "4i", 0.2841, 0, 0.9116], ["F", "8j", 0.011, 0.2336, 0.2978]]}}, "notes_on_the_results": {"notes": ["The strongest bonds, judged by their lengths, form chains, and the shortest contact between those is H–F at 2.38 Å. Between atoms other than H it is F–F at 2.63 Å.", "No moments survive from a start with parallel spins.", "The band gap is indirect, from the zone-boundary point k = (0.5, 0.5, 0) to the zone-boundary point k = (0.5, 0.5, −0.5). The least direct gap lies at the zone-boundary point k = (0.5, 0.5, 0). Here k is in the reciprocal axes of the conventional cell."]}, "run_times": {"relaxation_and_ground_state": ["The learned potential PET-MAD, first guess at the structure, which DFT may not use (12 atoms): 11 s on 4 vCPUs (AMD EPYC).", "r²SCAN+rVV10 single point, 2 runs (12 atoms): 7 s (48 k-points) and 17 s (60 k-points, spin-polarised) on 4 vCPUs (Intel Xeon).", "r²SCAN+rVV10 relaxation, 3 runs (12 atoms): from 5 s (75 k-points, 2 steps) to 13 s (60 k-points, 9 steps) on 16 vCPUs (Intel Xeon), summing to 29 s.", "r²SCAN+rVV10 single point with band energies (12 atoms, 75 k-points, bands at 133 k-points): 9 s on 16 vCPUs (Intel Xeon).", "r²SCAN+rVV10 single point with band energies, 2 runs (12 atoms, 75 k-points): 10 s (bands at 15 k-points) and 12 s (bands at 29 k-points) on 4 vCPUs (Intel Xeon).", "r²SCAN+rVV10+SOC single point with band energies, 2 runs (12 atoms, 48 k-points): 7 s (with a search for the band edges over many further k-points) and 9 s (bands at 12 k-points) on 16 vCPUs (Intel Xeon).", "Together these used 18 vCPU-minutes."]}}